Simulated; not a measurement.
{"step": "Ru(CH3)Cp(CO)2* → RuCp(CO)2* + CH3*", "covered_by": "CH3*, 10 in the cell, or 6.3 a nm²", "abbreviations": {"Cp": "cyclopentadienyl, C5H5"}, "face": "Ru(0001)", "about": "Part of a network of reactions for the thermal atomic layer deposition of Ru on itself. The slab was cut from the crystal at rev-vdW-DF2's lattice (a = 2.711, c = 4.276 Å), and is 6.4 Å thick, with its lowest 50% of atoms held. In rev-vdW-DF2's tests of this slab with Cl, CO and an adatom, a finer k-mesh than the energies' moved an energy of adsorption by up to 0.01 eV (0.5%), a wider cell (where the site was the same) by 0.01 eV (0.6%), and more held layers by 0.07 eV (3.3%), where the percentages are of those energies' mean size.", "method": "Plane-wave PAW DFT in our DFT code. rev-vdW-DF2 made the structures and vibrations, from starts that learned potentials proposed, and r²SCAN+rVV10, optB88-vdW and RPBE are single points on those structures. optB88-vdW is close kin to rev-vdW-DF2, so their agreement shows little. RPBE has no dispersion, so it binds large fragments too weakly, to the slab and to each other. A star marks what is adsorbed. Energies are electronic, with no zero-point energy unless they say so. PET-MAD ran with D3 dispersion. The slab is Ru100, with its lowest 50 atoms held, in a cell of 1.59 nm² by 25 Å, with a dipole correction. Its k-mesh is 2×2 shifted for structures and 3×3 shifted for energies, which are extrapolated from a Gaussian smearing of 0.2 eV. Each energy had a search for lower electronic states. rev-vdW-DF2's also tested for a magnet, and the other methods have spin only where it found one. In a bond or a structure the slab's atoms are marked (s) and the layer's (l), and z is from the slab's highest atom under the layer alone. Atoms count as bonded within 1.22 times the sum of their covalent radii plus 0.1 Å, and hollows of different stacking aren't told apart. Wavenumbers are with the slab held still, so by the reduced mass the stretch of a bond to one of its atoms is too low, by up to about half where that atom is much the lighter. The layer is held still too, so the stretch of a heavy atom's bond to one of its light atoms can be several times too low. The layer's copies are spectators, and whatever the equation names is added to them. Every structure has that same count, which stay whole on the slab but are arranged anew, and its energy is taken against the layer alone, as its own search arranged it, which needn't be the lowest way. What is added can squeeze the spectators into the rest of a small cell, which can cost more than on a wide face at this coverage. Only a metal atom that is added, bare or in a complex, may bond to spectators, and not if one of its ligands is their like. Any other bond to one counts as another species, and so as another step. Whether such a layer would form, or last at a process's temperature, isn't tested here. Each reactant and product is at its lowest found, in a cell of its own with the whole layer. But Ru(CH3)Cp(CO)2* was sought by landing the free molecule, so a lower form may lie behind a barrier. A path may pass through such a form, and the values still count from the given one.", "the_layer_alone_in_rev-vdW-DF2": {"copies_by_their_bonds": {"C to 3 Ru": 7, "C to 1 Ru": 2, "C to 2 Ru": 1}}, "search": "The learned potential PET-MAD began 18 scans and 40 guesses with the bonds half made, tried tops in 96 further arrangements of the spectators, and refined the lowest. DFT tried 3 of its lowest paths, and a lower one may exist. Moves between sites, of the spectators too, are taken to be faster than the step.", "known_errors": ["Against 15 barriers of small molecules on Ru, Rh, Ir and NiAl, derived from measurements (three are those of functionals that match molecular beams, one of them RPBE), the mean absolute error was 0.41 eV (46% of the mean size) in rev-vdW-DF2, 0.50 (55%) in r²SCAN+rVV10, 0.35 (39%) in optB88-vdW and 0.16 (18%) in RPBE. On average rev-vdW-DF2 put the 7 from the gas 0.56 eV (77%) too low, the 5 splittings on the surface 0.29 eV (31%) too low and the 3 recombinations 0.28 eV (22%) too high. In rev-vdW-DF2, 29 differences between them of over 0.2 eV (0.87 on average) were 58% off, and 86% had the right sign. So rev-vdW-DF2 missed our pass mark (0.2 eV and 25%, with differences under 50% off and 85% right in sign). RPBE met it. Trends between faces are barely tested. No measured case had a halogen, a precursor or a large ligand, or was on Mo or a silicide.", "In all 26 whole reactions that were checked against tabulated enthalpies (of metal halides, carbonyls and RuO₄), all four methods put the way from the gaseous precursor to the film too far uphill, by a mean 1.6 to 1.9 eV a molecule (47% to 57% of the mean size). Their spread doesn't show this error, and how it's shared among the steps is unknown.", "That check is of clean faces. Among spectators only two values were checked, water's binding among O on Ru and CO's barrier to burning among O on Rh (with 0.44 of a layer, against the measured 0.5), and the mean absolute error was 0.18 eV (20% of the mean size) in rev-vdW-DF2, 0.33 (37%) in r²SCAN+rVV10, 0.18 (21%) in optB88-vdW and 0.27 (30%) in RPBE. These are too few for a pass.", "A lower arrangement may exist. A fragment that is no step's reactant has seldom had such a start.", "Of 161 random states and tops on covered faces, a search twice as long from another seed found one lower by over 0.1 eV for 29 (18%), by 1.12 eV at most, and only a higher one for 25. It found one for 1 of the 2 that had none.", "In 14 random cases with no spin in the narrower cells, VASP's r²SCAN+rVV10 gave the saddles' heights over their two ends within 0.008 eV of this program's on average (1.0% of their mean size), and 0.04 eV at worst."], "outcome": "The top is a saddle that was converged on DFT's forces, with a negative curvature along its mode. DFT relaxations from its two sides gave the structures before and after it. Those could stop at 0.05 eV/Å, so either may be a shelf and no true minimum.", "top_above_the_reactants_eV": {"covered": {"rev-vdW-DF2": 0.8, "r²SCAN+rVV10": 0.82, "optB88-vdW": 0.87, "RPBE": 0.83, "range": "0.07 eV, 8% of their mean size (0.07 eV without RPBE)"}, "clean": {"rev-vdW-DF2": 0.43, "r²SCAN+rVV10": 0.42, "optB88-vdW": 0.44, "RPBE": 0.43}}, "top_above_the_free_molecule_eV": {"covered": {"rev-vdW-DF2": -0.42, "r²SCAN+rVV10": -0.8, "optB88-vdW": -0.51, "RPBE": 2.58, "range": "3.38 eV, 314% of their mean size (0.38 eV without RPBE)", "signs": "differ, but only by RPBE's"}, "clean": {"rev-vdW-DF2": -2.4, "r²SCAN+rVV10": -2.91, "optB88-vdW": -2.2, "RPBE": 0.02}}, "rise_of_the_top_from_the_clean_face_eV": {"rev-vdW-DF2": 1.98, "r²SCAN+rVV10": 2.11, "optB88-vdW": 1.69, "RPBE": 2.56, "range": "0.87 eV, 42% of their mean size (0.42 eV without RPBE)", "signs": "agree"}, "rates": {"about": "By transition-state theory, at kT/h over the highest in free energy of the top and the two sides, with no tunnelling, diffusion or count of equivalent paths. Where two fragments meet, a constant is per site, and is to be multiplied by both coverages. The adsorbate's atoms vibrate harmonically on a rigid slab, with imaginary modes and those under 50 cm⁻¹ raised to that, which understates the entropy of what is loosely bound. They leave out the layer's own vibrations and the entropy of its arrangements. The products apart have no energy here, so no rise to them is counted.", "°C": [200, 300, 400], "forward": {"rev-vdW-DF2_zero_point_change_to_the_top_eV": -0.06, "rev-vdW-DF2_prefactor_over_the_top_at_300_°C_per_s": "3.0e+12", "log10_rate_constant_per_s": {"rev-vdW-DF2": [4.6, 6.0, 7.0], "r²SCAN+rVV10": [4.4, 5.8, 6.9], "optB88-vdW": [3.9, 5.4, 6.5], "RPBE": [4.3, 5.8, 6.8], "range": [0.7, 0.6, 0.5], "range_without_RPBE": [0.7, 0.6, 0.5]}}, "from_the_gas": {"about": "Of an ideal gas that is trapped at every collision, and then either leaves or takes this step, on 15 sites a nm². It assumes a free way to where the path begins, which may be a ready hole in the layer, so the real chance may be orders of magnitude lower.", "collisions_per_site_and_s_at_10_Pa": [5200.0, 4800.0, 4400.0], "log10_chance_per_collision_if_the_way_in_is_free": {"rev-vdW-DF2": [-2.7, -3.5, -4.1], "r²SCAN+rVV10": [0.0, -0.4, -1.3], "optB88-vdW": [-1.8, -2.7, -3.4], "RPBE": [-34.7, -29.9, -26.5], "range": [34.7, 29.5, 25.2], "range_without_RPBE": [2.7, 3.1, 2.8]}}}, "in_rev-vdW-DF2": {"apart": {"Ru(CH3)Cp(CO)2*": "Ru to 3 Ru; C to 3 Ru (×2); O to 1 Ru (×2)"}, "along_the_path": {"before": {"eV_against_the_top_on_the_structures_mesh": -0.81, "parting_Ru1–C2_Å": 2.18, "bonded": "Ru to 3 Ru; C to 3 Ru (×2); O to 1 Ru (×2)"}, "top": {"eV_against_the_top_on_the_structures_mesh": 0.0, "parting_Ru1–C2_Å": 2.52, "bonded": "Ru to 3 Ru; C to 1 Ru; C to 3 Ru (×2); O to 1 Ru (×2)"}, "after": {"eV_against_the_top_on_the_structures_mesh": -0.9, "parting_Ru1–C2_Å": 3.35, "bonded": "Ru to 3 Ru; C to 1 Ru; C to 3 Ru (×2); O to 1 Ru (×2)"}}, "at_the_top": {"bonds_to_the_slab_Å": {"Ru1–Ru(s)": [2.71, 2.81, 2.85], "C2–Ru(s)": [2.32], "C16–Ru(s)": [2.04, 2.19, 2.26], "O17–Ru(s)": [2.16], "C18–Ru(s)": [2.06, 2.15, 2.22], "O19–Ru(s)": [2.15]}, "own_bonds_Å": {"Ru1–C2": 2.52, "Ru1–C6": 2.27, "Ru1–C8": 2.28, "C6–C8": 1.43, "Ru1–C10": 2.24, "C8–C10": 1.42, "Ru1–C12": 2.23, "C10–C12": 1.44, "Ru1–C14": 2.26, "C6–C14": 1.43, "C12–C14": 1.43, "Ru1–C16": 2.02, "C16–O17": 1.27, "Ru1–C18": 2.02, "C18–O19": 1.28}, "bader_charge_e": -1.15, "bader_charges_e": {"Ru1": 0.65, "C2": -0.24, "C6": -0.11, "C8": -0.09, "C10": -0.09, "C12": -0.1, "C14": -0.1, "C16": 0.32, "O17": -1.07, "C18": 0.29, "O19": -1.07}, "work_function_eV": {"the_layer_alone": 3.97, "with_it": 3.93}, "wavenumbers_cm-1": "434i 66 86 93 114 129 152 156 193 248 275 306 313 321 326 331 343 373 389 433 434 516 537 563 565 592 785 789 804 810 815 820 880 893 989 1005 1043 1050 1088 1108 1246 1303 1334 1342 1344 1351 1381 1404 1412 2663 3015 3108 3133 3137 3147 3150 3157", "to_the_nearest_spectators_Å": ["H4–H(l) 2.00", "H7–H(l) 2.07", "H7–H(l) 2.13"], "structure_Å": "Ru1 0.00 0.00 2.39; C2 2.14 1.32 2.52; H3 1.64 2.07 3.14; H4 2.92 1.84 1.90; H5 2.66 0.54 3.09; C6 -1.49 -1.21 3.61; H7 -2.23 -1.87 3.18; C8 -0.17 -1.59 4.01; H9 0.27 -2.58 3.88; C10 0.49 -0.45 4.53; H11 1.52 -0.42 4.90; C12 -0.42 0.66 4.48; H13 -0.22 1.68 4.80; C14 -1.65 0.18 3.93; H15 -2.54 0.78 3.74; C16 -0.22 1.79 1.50; O17 -0.23 2.94 2.04; C18 1.48 -1.00 1.46; O19 2.48 -1.56 2.02; Ru(s) 0.09 -1.49 0.01; Ru(s) -1.29 0.89 0.01; Ru(s) 1.50 0.91 0.33; Ru(s) 0.08 3.30 -0.06; Ru(s) 2.90 -1.47 -0.09; H(l) 2.77 3.82 2.11; H(l) -4.02 -2.69 2.54; H(l) -3.55 -0.43 2.31"}}, "notes": ["In RPBE the reactant lies above the free molecule at this structure, so barriers and rates from that state mean little there."], "doubts": ["The barrier to getting through the layer from the gas has no estimate here, and may be what limits this step.", "Some of these results are doubtful; see the notes after them."], "notes_on_the_results": {"doubts": ["On PET-MAD 16 of 112 starts of Ru(CH3)Cp(CO)2* on the clean face broke up, so it may split as it lands. Its state is only the lowest that stayed whole."]}, "run_times": ["a search for a fragment's layers with the learned potential PET-MAD (200 atoms): 6,570 s on 16 vCPUs (AMD EPYC).", "anneals by molecular dynamics, and relaxations with a learned potential, and not DFT (140 atoms): 137 s on one shared H100.", "relaxations with a learned potential, and not DFT (140 atoms): 2 s on one shared H100.", "rev-vdW-DF2 relaxation of a slab in our DFT code, 5 runs (140 atoms): 140 to 440 s each on 16 vCPUs (AMD EPYC, Intel Xeon).", "rev-vdW-DF2 single point on a slab in our DFT code, with a search for lower electronic states, 4 runs (140 to 159 atoms): 186 to 1,031 s each on 16 vCPUs (AMD EPYC, Intel Xeon).", "a search for a fragment's poses with the learned potential PET-MAD (119 atoms): 1,992 s on 16 vCPUs (Intel Xeon).", "a search for a step's saddles with the learned potential PET-MAD, 2 runs (119 to 159 atoms): 2,286 to 2,540 s each on 16 vCPUs (AMD EPYC, Intel Xeon).", "a search for a fragment's poses among spectators with the learned potential PET-MAD (159 atoms): 2,092 s on 16 vCPUs (Intel Xeon).", "rev-vdW-DF2 search for a saddle and its ends in our DFT code, with the learned potential PET-MAD choosing the steps (159 atoms): 2,877 s on 16 vCPUs (AMD EPYC).", "r²SCAN+rVV10 single point on a slab in our DFT code, with a search for lower electronic states, 2 runs (140 to 159 atoms): 404 to 569 s each on 16 vCPUs (AMD EPYC, Intel Xeon).", "optB88-vdW single point on a slab in our DFT code, with a search for lower electronic states, 2 runs (140 to 159 atoms): 194 to 450 s each on 16 vCPUs (Intel Xeon).", "RPBE single point on a slab in our DFT code, with a search for lower electronic states, 2 runs (140 to 159 atoms): 129 to 150 s each on 16 vCPUs (AMD EPYC, Intel Xeon).", "rev-vdW-DF2 force constants of an adsorbate by finite differences in our DFT code, 4 runs (159 atoms): 1,111 to 1,497 s each on 16 vCPUs (AMD EPYC, Intel Xeon)."]}